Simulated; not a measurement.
{"case": "Pt in place of Mo at the interface of MoSi₂(001) on Si(110)", "method": "The results below are calculated by density functional theory, and not measured. Each follows the name of its functional. The learned potential PET-MAD relaxed 159 starting structures. From its lowest and undistorted sites, r²SCAN in our DFT code (PAW, 500 eV, Gaussian smearing of 0.1 eV) relaxed 16 to 0.02 eV/Å on a shifted 3×3 k-mesh, and gave the listed sites' values on 6×5. The slab has a dipole correction. Its two ends are held, at the distance that PET-MAD's relaxation or else the clean cell gave, unless r²SCAN's stress across it was over 0.3 GPa and so reset that. HSE06, also in our DFT code, ran on the whole cell at r²SCAN's structures. Its value is its difference from r²SCAN on 4×3, added to r²SCAN's. Taking that on 3×3 instead moves the energies and shifts that are given by up to 0.05 eV. For 3 of HSE06's sites our DFT code warned that a state with a gap or unpaired electrons might lie lower, which wasn't pursued. Band edges are the bulk crystal's in the same functional, placed in the cell by the potential at its atoms. For the lower density, only each region's lowest site, and any undistorted rival of a distorted one, were relaxed again by r²SCAN in a wider cell, with spin where they had it and values on 3×3. The meshes leave a change of under about 0.03 eV between the densities unresolved. A site has spin only where a moment is given. Nothing has spin–orbit coupling.", "check_against_measurements": "This method failed its check against measurements: r²SCAN missed 14 segregation and partition energies at silicides and germanides by 0.46 eV (root mean square), against 0.28 eV for guessing zero, though nearly all of those rest on one study each and about half weren't at equilibrium. Its shifts at the lowest site missed 22 measured changes in the effective barrier, mostly at unknown densities of dopant, by 0.26 eV, against 0.29 eV for guessing no change, and had the right sign for only 11 of the 15 that were 0.1 eV or more. No measurement tested the segregation energy from the semiconductor's interior, which site is lowest, the barriers themselves, or any value in HSE06 or at the lower density.", "numerical_checks": "In 24 cases at contacts, r²SCAN single points in VASP came within 0.08 eV of our DFT code's for one segregation energy each and any shift, and a finer k-mesh moved those by up to 0.04 eV. A longer search found no lower site for that energy but for a form of Se in Si that only a dense sheet can take. A slab thinner by a fifth moved four dopants' energies at one contact by up to 0.07 eV from the semiconductor's interior and 0.13 eV from the metal's.", "limits": "This is one ordered interface at 0 K, with one dopant atom in each cell. It has no steps, dislocations, vacancies, clusters or second phases, which can dominate a real sample, and nothing tests whether so much of the dopant would dissolve.", "interface": "Calculated figures here are r²SCAN's, unless another method is named. MoSi₂ (C11b, space group I4/mmm, with a = 3.20 and c = 7.82 Å before straining) is laid with its (001) face on Si(110), and its [0 1 0] direction along the semiconductor's [1 −1 1]. The semiconductor has r²SCAN's own lattice, and the contact is strained to fit it, by −1.8% along that direction and +4.1% across it. That leaves it under a mean tension of 3.4 GPa, which a relaxed film lacks. That stress lowers a dopant's energy inside the contact by about 0.11 eV for each 5 Å³ that it adds, and does the opposite for one that shrinks the crystal. This orientation was picked because it fits a small cell, and needn't be the one in which a real film grows. The Si ends in a plane of 4 Si (a whole one has 6). The next plane has 3 Si, and the one over it 6 Mo. The bonds from the semiconductor to the contact, up to 1.2 times the sum of the covalent radii, are 12 Si–Mo of 2.51 to 2.69 Å and 6 Si–Si of 2.34 to 2.65 Å. The slab has 29 Å of the semiconductor under 16 Å of the contact. The contact's far face is held on the strained crystal's sites, and is bare. Hydrogen closes every bond of the semiconductor's far face. The learned potential PET-MAD searched over where each crystal ends and how the two lie, with single atoms of Mo and Si added or removed, and r²SCAN relaxed 5 of its lowest structures. The lowest of those was taken. Short anneals with that potential then found no lower arrangement of the same atoms. The search may have missed a lower structure, and kept only abrupt ones, so any mixing or further reaction of the two crystals is left out. The structure wasn't compared with a measured one.", "definitions": "The segregation energy is that of the cell with Pt on the lowest site found at the interface, less that with it on the lowest found in one side's interior, both in place of Mo. It is negative where the dopant prefers the interface, which reaches from about 3.3 Å under the boundary to 3.4 Å over it. The boundary is the height at which Si, below, meets MoSi₂. The energies in sites count from that lowest site at the interface. Every cell is neutral and has one dopant, so in an interior too the dopants form a sheet. Its carriers can pass to the other side, 1 to 2 nm away, so that reference isn't a bulk crystal's at a set Fermi level. The shift is the doped cell's barrier for electrons less the clean cell's, from the electrostatic potential at the deep atoms of each side, so that it includes any band bending in the first 1 to 2 nm. The barrier for holes changes by as much the other way. A barrier lies between the Fermi level and a band edge of bulk Si, and is negative where the Fermi level is in that band. Pt was also tried in place of Si or as an interstitial, with DFT only where the potential put that near the lowest. Sites that replace different atoms are compared at the chemical potentials that the crystals Si and MoSi₂ set.", "warnings": ["In r²SCAN the fit leaves MoSi₂ under a mean tension of 3.4 GPa, which can move a misfitting dopant's energy there by tenths of an eV from a relaxed film's.", "Some of these results are doubtful; see the notes after them."], "dopant_density_in_1e14_per_cm2": 1.59, "segregation_energy_eV": {"from the interior of MoSi₂": {"r2SCAN": -1.33, "HSE06": -1.56}}, "electron_barrier_shift_eV": {"r2SCAN": 0.02, "HSE06": 0.05}, "lowest_site_at_the_interface": {"relaxed_in": "r2SCAN", "place": "the second atomic layer of MoSi₂", "sort": "in place of Mo", "height_over_the_boundary_A": 1.6, "neighbours": "8 Si at 2.50 to 2.96 Å and 4 Mo at 3.05 to 3.49 Å", "replaces_atom": 112, "largest_move_of_another_atom_A": 0.8}, "barriers_eV": {"r2SCAN": {"clean": {"for electrons": 0.54, "for holes": 0.24}, "doped": {"for electrons": 0.56, "for holes": 0.22}}, "HSE06": {"clean": {"for electrons": 0.7, "for holes": 0.45}, "doped": {"for electrons": 0.75, "for holes": 0.4}}}, "at_a_lower_density_in_r2SCAN": {"dopant_density_in_1e14_per_cm2": 0.8, "segregation_energy_eV": {"from the interior of MoSi₂": -1.04}, "electron_barrier_shift_eV": 0.0, "neighbours_at_the_interface": "8 Si at 2.50 to 2.92 Å and 4 Mo at 3.02 to 3.45 Å"}, "over_all_sorts_of_site_in_r2SCAN": {"lowest_sort": {"at the interface": "in place of Si", "inside Si": "in place of Si", "inside MoSi₂": "in place of Mo"}, "segregation_energy_eV": {"from the interior of Si": -1.4, "from the interior of MoSi₂": -1.36}, "electron_barrier_shift_eV": 0.14}, "sites": [{"relaxed_in": "r2SCAN", "place": "the interior of Si", "sort": "in place of Si", "height_over_the_boundary_A": -15.8, "neighbours": "4 Si at 2.33 to 2.34 Å", "replaces_atom": 55, "counts_as_the_interface": false, "energy_eV": {"r2SCAN": 1.37}, "raises_the_upper_ends_levels_against_the_lowers_by_eV": {"r2SCAN": 0.18}}, {"relaxed_in": "r2SCAN", "place": "the second atomic layer of Si", "sort": "in place of Si", "height_over_the_boundary_A": -1.9, "neighbours": "5 Si at 2.38 to 2.47 Å", "replaces_atom": 79, "moved_off_that_site_A": 0.6, "largest_move_of_another_atom_A": 1.0, "counts_as_the_interface": true, "energy_eV": {"r2SCAN": -0.03, "HSE06": 0.45}, "electron_barrier_shift_eV": {"r2SCAN": 0.14, "HSE06": 0.18}}, {"relaxed_in": "r2SCAN", "place": "the second atomic layer of MoSi₂", "sort": "in place of Mo", "height_over_the_boundary_A": 1.6, "neighbours": "8 Si at 2.51 to 2.75 Å and 4 Mo at 3.11 to 3.50 Å", "replaces_atom": 107, "counts_as_the_interface": true, "energy_eV": {"r2SCAN": 0.23}, "electron_barrier_shift_eV": {"r2SCAN": -0.02}}, {"relaxed_in": "r2SCAN", "place": "the second atomic layer of MoSi₂", "sort": "in place of Mo", "height_over_the_boundary_A": 1.6, "neighbours": "8 Si at 2.52 to 2.71 Å and 4 Mo at 3.10 to 3.50 Å", "replaces_atom": 102, "counts_as_the_interface": true, "energy_eV": {"r2SCAN": 0.32}, "electron_barrier_shift_eV": {"r2SCAN": 0.0}}, {"relaxed_in": "r2SCAN", "place": "the second atomic layer of MoSi₂", "sort": "in place of Mo", "height_over_the_boundary_A": 1.6, "neighbours": "8 Si at 2.50 to 2.96 Å and 4 Mo at 3.05 to 3.49 Å", "replaces_atom": 112, "largest_move_of_another_atom_A": 0.8, "counts_as_the_interface": true, "energy_eV": {"r2SCAN": 0.0, "HSE06": 0.0}, "electron_barrier_shift_eV": {"r2SCAN": 0.02, "HSE06": 0.05}}, {"relaxed_in": "r2SCAN", "place": "the interior of MoSi₂", "sort": "in place of Mo", "height_over_the_boundary_A": 9.2, "neighbours": "10 Si at 2.60 to 2.79 Å and 4 Mo at 3.11 to 3.55 Å", "replaces_atom": 142, "counts_as_the_interface": false, "energy_eV": {"r2SCAN": 1.33, "HSE06": 1.56}}], "change_in_an_electrons_potential_energy": {"about": "In r²SCAN, with the dopant on that lowest site: the median over the other atoms in slices of 4 Å, against the deep atoms of Si.", "height_over_the_boundary_A": [-29, -26, -22, -19, -15, -10, -6, -2, 2, 6, 11, 14], "eV": [0.0, 0.0, 0.0, 0.0, 0.0, 0.0, -0.01, -0.1, -0.08, -0.02, -0.02, -0.02]}, "structures": {"about": "Cartesian positions in Å, both relaxed in r²SCAN. The doped one has the lowest site at the interface, and began from PET-MAD's relaxed structure. Atoms count from 1.", "cell": [[3.8496, 5.4442, 0.0], [-7.6993, 5.4442, 0.0], [0.0, 0.0, 59.1566]], "boundary_z": 36.88, "held_atoms": [1, 2, 3, 4, 13, 14, 15, 16, 25, 26, 27, 28, 37, 38, 39, 40, 41, 42, 139, 140, 146, 147, 153, 154, 160, 161, 167, 168, 174, 175], "clean": ["Si -1.929 8.173 7.717", "Si -3.854 4.068 7.717", "Si -3.854 5.441 9.626", "Si -1.930 6.800 9.626", "Si -1.930 8.162 11.548", "Si -3.855 4.079 11.548", "Si -3.855 5.440 13.472", "Si -1.930 6.802 13.472", "Si -1.931 8.162 15.397", "Si -3.856 4.079 15.397", "Si -3.856 5.440 17.321", "Si -1.931 6.801 17.321", "Si 1.920 2.729 7.718", "Si -3.854 9.513 7.718", "Si 3.845 5.441 9.627", "Si -5.779 6.801 9.627", "Si 1.920 2.718 11.550", "Si -3.855 9.524 11.550", "Si 3.844 5.440 13.474", "Si -5.780 6.802 13.475", "Si 1.919 2.718 15.400", "Si -3.855 9.524 15.400", "Si 3.843 5.440 17.326", "Si -5.781 6.802 17.327", "Si -1.929 2.729 7.718", "Si -0.005 4.069 7.718", "Si -0.005 5.441 9.627", "Si 1.920 6.801 9.627", "Si -1.930 2.718 11.550", "Si -0.005 4.079 11.550", "Si -0.006 5.440 13.475", "Si 1.919 6.802 13.474", "Si -1.931 2.718 15.400", "Si -0.006 4.079 15.400", "Si -0.007 5.439 17.327", "Si 1.918 6.801 17.326", "H -1.929 7.306 6.500", "H -3.854 4.936 6.500", "H -5.779 7.306 6.501", "H -3.854 10.380 6.501", "H -1.928 1.861 6.502", "H -0.005 4.937 6.502", "Si -1.932 8.162 19.245", "Si -3.857 4.079 19.245", "Si -3.857 5.440 21.168", "Si -1.932 6.801 21.168", "Si -1.932 8.162 23.090", "Si -3.858 4.078 23.090", "Si -3.858 5.441 25.010", "Si -1.933 6.800 25.010", "Si -1.932 8.163 26.928", "Si -3.859 4.078 26.928", "Si 1.918 2.718 19.253", "Si -3.856 9.524 19.252", "Si 3.843 5.441 21.178", "Si -5.781 6.803 21.180", "Si 1.918 2.720 23.109", "Si -3.856 9.526 23.105", "Si 3.845 5.444 25.032", "Si -5.779 6.807 25.038", "Si 1.922 2.727 26.969", "Si -3.851 9.534 26.961", "Si -1.932 2.717 19.252", "Si -0.007 4.079 19.253", "Si -0.008 5.438 21.181", "Si 1.917 6.800 21.178", "Si -1.934 2.715 23.105", "Si -0.009 4.077 23.109", "Si -0.011 5.434 25.038", "Si 1.914 6.797 25.032", "Si -1.941 2.706 26.961", "Si -0.015 4.069 26.969", "Si -3.862 5.448 28.839", "Si -1.931 6.793 28.839", "Si -1.930 8.166 30.740", "Si -3.863 4.074 30.740", "Si -3.856 5.453 32.639", "Si -1.938 6.787 32.639", "Si -1.979 8.250 34.465", "Si -3.817 3.989 34.465", "Si -0.974 8.842 37.241", "Si -2.158 7.004 36.428", "Si 0.004 0.014 28.887", "Si -5.772 6.827 28.908", "Si 1.944 2.757 30.845", "Si -3.827 9.559 30.819", "Si 0.040 0.091 32.716", "Si -5.726 6.874 32.796", "Si 2.008 2.859 34.716", "Si -3.801 9.745 34.688", "Si -5.414 7.836 37.021", "Si -0.020 5.413 28.908", "Si 1.903 6.782 28.887", "Si -1.967 2.681 30.819", "Si -0.039 4.039 30.845", "Si -0.069 5.366 32.796", "Si 1.865 6.705 32.716", "Si -1.995 2.494 34.688", "Si -0.105 3.936 34.716", "Si -0.383 4.403 37.021", "Si -2.190 1.627 36.955", "Mo -5.230 5.653 38.334", "Si -5.141 5.675 40.923", "Si -2.899 6.119 39.509", "Mo -3.545 10.658 42.209", "Si -5.149 5.666 43.488", "Mo -2.556 3.829 38.359", "Si -2.568 3.867 40.921", "Si -0.334 4.302 39.590", "Mo -0.974 8.842 42.215", "Si -2.575 3.848 43.487", "Mo -0.003 2.035 38.322", "Si -0.007 2.038 40.911", "Si -5.464 7.937 39.590", "Mo 1.596 7.025 42.209", "Si -0.013 2.033 43.492", "Mo -3.242 8.410 38.359", "Si -3.230 8.372 40.921", "Si -0.974 8.842 39.658", "Mo -5.474 7.936 42.212", "Si -3.223 8.391 43.487", "Mo -0.568 6.586 38.334", "Si -0.657 6.564 40.923", "Si -2.225 1.585 39.587", "Mo -2.899 6.119 42.192", "Si -0.650 6.572 43.488", "Mo 1.905 4.759 38.322", "Si 1.908 4.757 40.911", "Si -3.573 10.654 39.587", "Mo -0.325 4.303 42.212", "Si 1.914 4.761 43.492", "Si -3.639 5.235 36.429", "Si -3.608 10.611 36.955", "Si -3.542 10.656 44.826", "Mo 1.913 4.758 46.110", "Si 1.913 4.757 48.728", "Si -3.541 10.656 47.395", "Mo -0.332 4.304 50.020", "Si -0.333 4.304 52.657", "Si 1.913 4.757 51.324", "Si -0.974 8.841 44.827", "Mo -3.220 8.387 46.106", "Si -3.220 8.387 48.728", "Si -0.974 8.841 47.394", "Mo -5.466 7.933 50.020", "Si -5.466 7.933 52.657", "Si -3.220 8.387 51.324", "Si 1.593 7.026 44.826", "Mo -0.654 6.573 46.106", "Si -0.654 6.573 48.728", "Si 1.592 7.026 47.395", "Mo -2.899 6.119 50.019", "Si -2.899 6.118 52.657", "Si -0.653 6.572 51.324", "Si -5.467 7.934 44.827", "Mo -0.012 2.036 46.110", "Si -0.012 2.036 48.728", "Si -5.465 7.934 47.395", "Mo 1.592 7.025 50.021", "Si 1.592 7.026 52.657", "Si -0.012 2.035 51.324", "Si -2.899 6.119 44.822", "Mo -5.144 5.665 46.106", "Si -5.145 5.665 48.728", "Si -2.899 6.119 47.393", "Mo -3.541 10.656 50.021", "Si -3.541 10.655 52.657", "Si -5.145 5.665 51.324", "Si -0.331 4.304 44.827", "Mo -2.578 3.851 46.106", "Si -2.578 3.850 48.728", "Si -0.333 4.304 47.395", "Mo -0.974 8.841 50.018", "Si -0.974 8.841 52.657", "Si -2.578 3.850 51.324"], "doped": ["Si -1.929 8.173 7.637", "Si -3.854 4.068 7.637", "Si -3.854 5.441 9.546", "Si -1.930 6.800 9.546", "Si -1.933 8.162 11.469", "Si -3.858 4.079 11.469", "Si -3.861 5.439 13.393", "Si -1.936 6.801 13.392", "Si -1.939 8.161 15.317", "Si -3.864 4.079 15.317", "Si -3.867 5.439 17.242", "Si -1.942 6.800 17.241", "Si 1.920 2.729 7.638", "Si -3.854 9.513 7.638", "Si 3.845 5.441 9.547", "Si -5.779 6.801 9.547", "Si 1.917 2.718 11.471", "Si -3.858 9.523 11.470", "Si 3.838 5.439 13.395", "Si -5.785 6.801 13.396", "Si 1.911 2.717 15.322", "Si -3.864 9.523 15.321", "Si 3.832 5.439 17.247", "Si -5.791 6.801 17.248", "Si -1.929 2.729 7.638", "Si -0.005 4.069 7.639", "Si -0.005 5.441 9.547", "Si 1.920 6.801 9.547", "Si -1.933 2.718 11.471", "Si -0.008 4.079 11.471", "Si -0.011 5.439 13.395", "Si 1.914 6.801 13.395", "Si -1.939 2.717 15.321", "Si -0.014 4.079 15.321", "Si -0.017 5.438 17.247", "Si 1.908 6.800 17.247", "H -1.929 7.306 6.420", "H -3.854 4.936 6.420", "H -5.779 7.306 6.422", "H -3.854 10.380 6.421", "H -1.928 1.861 6.422", "H -0.005 4.937 6.422", "Si -1.945 8.161 19.164", "Si -3.870 4.078 19.165", "Si -3.873 5.439 21.088", "Si -1.948 6.799 21.086", "Si -1.951 8.161 23.006", "Si -3.876 4.077 23.010", "Si -3.878 5.439 24.930", "Si -1.954 6.798 24.924", "Si -1.956 8.161 26.838", "Si -3.882 4.075 26.846", "Si 1.905 2.717 19.175", "Si -3.869 9.523 19.173", "Si 3.827 5.439 21.100", "Si -5.797 6.801 21.103", "Si 1.900 2.717 23.033", "Si -3.874 9.525 23.027", "Si 3.823 5.442 24.955", "Si -5.800 6.805 24.964", "Si 1.899 2.723 26.898", "Si -3.875 9.533 26.885", "Si -1.945 2.716 19.173", "Si -0.020 4.078 19.173", "Si -0.023 5.437 21.100", "Si 1.902 6.799 21.099", "Si -1.952 2.714 23.027", "Si -0.027 4.075 23.027", "Si -0.032 5.432 24.955", "Si 1.893 6.796 24.954", "Si -1.964 2.706 26.884", "Si -0.036 4.067 26.884", "Si -3.886 5.443 28.758", "Si -1.956 6.790 28.744", "Si -1.958 8.165 30.637", "Si -3.898 4.081 30.665", "Si -3.889 5.451 32.575", "Si -1.965 6.773 32.515", "Si -1.992 8.230 34.320", "Si -3.840 3.976 34.391", "Si -0.977 8.847 37.249", "Si -2.229 7.111 36.334", "Si -0.025 0.012 28.814", "Si -5.797 6.821 28.839", "Si 1.918 2.744 30.786", "Si -3.855 9.554 30.743", "Si 0.008 0.081 32.645", "Si -5.770 6.884 32.765", "Si 1.939 2.894 34.714", "Si -3.821 9.695 34.593", "Si -5.453 7.825 37.012", "Si -0.044 5.412 28.818", "Si 1.875 6.785 28.815", "Si -1.998 2.685 30.751", "Si -0.059 4.029 30.747", "Si -0.094 5.366 32.679", "Si 1.842 6.708 32.652", "Si -2.016 2.480 34.643", "Si -0.179 3.981 34.622", "Si -1.003 4.900 36.644", "Si -2.140 1.582 36.924", "Mo -5.260 5.665 38.295", "Si -5.151 5.689 40.906", "Si -2.894 6.106 39.501", "Mo -3.534 10.660 42.212", "Si -5.139 5.669 43.488", "Mo -2.526 3.812 38.333", "Si -2.538 3.861 40.909", "Si -0.271 4.333 39.527", "Mo -0.969 8.847 42.199", "Si -2.571 3.854 43.487", "Pt -0.023 2.013 38.509", "Si -0.004 2.038 41.010", "Si -5.442 7.986 39.595", "Mo 1.597 7.023 42.222", "Si -0.010 2.033 43.519", "Mo -3.247 8.354 38.342", "Si -3.223 8.359 40.923", "Si -0.972 8.852 39.647", "Mo -5.465 7.936 42.219", "Si -3.219 8.387 43.486", "Mo -0.593 6.610 38.337", "Si -0.661 6.559 40.922", "Si -2.301 1.595 39.627", "Mo -2.900 6.111 42.185", "Si -0.649 6.571 43.487", "Mo 1.997 4.851 38.334", "Si 1.912 4.765 40.896", "Si -3.556 10.570 39.612", "Mo -0.322 4.303 42.204", "Si 1.920 4.762 43.493", "Si -3.649 5.205 36.366", "Si -3.596 10.459 36.862", "Si -3.536 10.652 44.829", "Mo 1.915 4.756 46.113", "Si 1.915 4.758 48.728", "Si -3.538 10.656 47.395", "Mo -0.331 4.303 50.022", "Si -0.333 4.304 52.657", "Si 1.913 4.757 51.324", "Si -0.970 8.841 44.824", "Mo -3.215 8.386 46.108", "Si -3.218 8.387 48.728", "Si -0.971 8.841 47.394", "Mo -5.465 7.933 50.022", "Si -5.466 7.933 52.657", "Si -3.220 8.387 51.324", "Si 1.592 7.027 44.829", "Mo -0.652 6.573 46.109", "Si -0.653 6.572 48.728", "Si 1.594 7.026 47.395", "Mo -2.898 6.118 50.022", "Si -2.899 6.118 52.657", "Si -0.653 6.572 51.324", "Si -5.460 7.935 44.828", "Mo -0.008 2.038 46.112", "Si -0.010 2.035 48.729", "Si -5.462 7.933 47.395", "Mo 1.594 7.026 50.024", "Si 1.592 7.026 52.657", "Si -0.012 2.035 51.324", "Si -2.896 6.118 44.820", "Mo -5.141 5.663 46.106", "Si -5.143 5.665 48.728", "Si -2.897 6.118 47.393", "Mo -3.540 10.656 50.023", "Si -3.541 10.655 52.657", "Si -5.145 5.665 51.324", "Si -0.329 4.307 44.823", "Mo -2.576 3.851 46.107", "Si -2.576 3.850 48.728", "Si -0.331 4.305 47.395", "Mo -0.973 8.840 50.020", "Si -0.974 8.841 52.657", "Si -2.578 3.850 51.324"]}, "notes_on_the_results": {"warnings": ["In r²SCAN the segregation energy from MoSi₂ changes by +0.29 eV at the lower density, so the main value isn't a lone dopant's."]}, "run_times": ["r²SCAN relaxation in our DFT code, 27 runs (175 to 350 atoms): 169 to 735 s each on 16 vCPUs (AMD EPYC).", "search of the dopant's sites with the learned potential PET-MAD (175 atoms): 502 s on 16 vCPUs (AMD EPYC).", "r²SCAN single point in our DFT code, 18 runs (2 to 175 atoms): 3 to 445 s each on 16 vCPUs (AMD EPYC).", "HSE06 single point in our DFT code, 8 runs (175 atoms): 222 to 449 s each on 32 vCPUs (AMD EPYC).", "HSE06 single point in our DFT code (2 atoms): 7 s on 16 vCPUs (AMD EPYC).", "HSE06 single point in our DFT code (3 atoms): 37 s on 16 vCPUs (AMD EPYC).", "r²SCAN single point in our DFT code, 4 runs (350 atoms): 245 to 362 s each on 32 vCPUs (AMD EPYC).", "r²SCAN band edges of a bulk crystal in our DFT code, 2 runs (2 atoms): 5 s each on 16 vCPUs (AMD EPYC).", "HSE06 band edges of a bulk crystal in our DFT code (2 atoms): 7 s on 16 vCPUs (AMD EPYC)."]}